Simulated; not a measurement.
{"formula": "BaAgF5", "space_group": "P-1", "property": "Seebeck coefficient against doping and temperature", "of": {"carriers": "holes"}, "method": {"name": "Boltzmann equation at a constant relaxation time, on r²SCAN's bands with spin–orbit coupling", "program": "The DFT code and BoltzTraP2 26.3.1", "known_error": "In our only tests with gaps over 1 eV in r²SCAN, on three oxides and TiCoSb, whose gaps reach 2.2 eV, it fell short of all 14 measured coefficients, typically by a third."}, "notes": ["BoltzTraP2 interpolated the bands from 277 k-points that symmetry leaves distinct, and misses further points near the edges by about 1 meV.", "Each mass is that of one parabolic band with as many holes and the same conductivity or Seebeck coefficient. Those are of the holes alone, and count the undoped crystal's own among them.", "While one sign of carrier conducts, the coefficient depends on how the relaxation time changes with energy, and not on its length. The second set of values has scattering in proportion to the density of states, which in doped crystals missed measurements by more, nearly always falling short, and sometimes had the wrong sign.", "The highest power factor is sought among the dopings of 10¹⁷ to 10²¹ per cm³ that give the coefficient the carriers' own sign, and leave the Fermi level within 0.5 eV of the gap.", "Doping only moves the Fermi level in the static crystal's bands, which is crude at 10²¹ per cm³. Phonon drag and polarons are left out, and whether the crystal can be so doped or so heated isn't calculated.", "The remaining notes are on the crystal's structure and ground state.", "In our tests on oxides and fluorides of Cu or Ag that is beyond divalent, the gap in r²SCAN was typically 45 to 65% narrower than HSE06's, which may itself be too wide."], "caution": "Some of these results are doubtful; see the notes after them.", "structure": {"cell": {"a": 4.646, "b": 6.231, "c": 7.628, "alpha": 89.76, "beta": 104.97, "gamma": 91.71}, "sites": [["Ag", "2i", -0.0047, 0.295, 0.1582], ["Ba", "2i", 0.3233, 0.2053, 0.6689], ["F", "2i", 0.2034, 0.9856, 0.3686], ["F", "2i", 0.2179, 0.4937, 0.3455], ["F", "2i", 0.2525, 0.8906, 0.0208], ["F", "2i", 0.2475, 0.3624, -0.0024], ["F", "2i", 0.2719, 0.7484, 0.6883]], "relaxed_in": "r²SCAN", "starting_structure": "a guess, made by putting other elements into another crystal's structure, and relaxing or resizing it with learned potentials"}, "values": {"net_doping_per_cm3": [1e+18, 1e+19, 1e+20, 1e+21], "seebeck_coefficient_microvolt_per_K": {"300 K": [741, 543, 345, 151], "600 K": [780, 582, 383, 180], "900 K": [749, 597, 399, 196]}, "seebeck_coefficient_with_scattering_by_density_of_states_microvolt_per_K": {"300 K": [696, 498, 303, 122], "600 K": [758, 560, 362, 162], "900 K": [755, 583, 385, 183]}, "seebeck_coefficient_by_axis_microvolt_per_K": {"best conducting": {"300 K": [744, 545, 347, 153], "600 K": [781, 582, 383, 180], "900 K": [772, 596, 397, 194]}, "second": {"300 K": [729, 531, 333, 135], "600 K": [767, 569, 370, 167], "900 K": [628, 588, 391, 189]}, "third": {"300 K": [716, 518, 321, 138], "600 K": [805, 607, 409, 218], "900 K": [495, 648, 456, 261]}}, "conductivity_over_relaxation_time_1e18_per_ohm_m_s": {"300 K": [0.0067, 0.067, 0.67, 6.2], "600 K": [0.0047, 0.047, 0.47, 4.3], "900 K": [0.0038, 0.033, 0.33, 3.0]}, "conductivity_over_relaxation_time_by_axis_1e18_per_ohm_m_s": {"best conducting": {"300 K": [0.018, 0.18, 1.8, 16], "600 K": [0.013, 0.13, 1.2, 11], "900 K": [0.0099, 0.088, 0.88, 8.0]}, "second": {"300 K": [0.002, 0.02, 0.2, 1.8], "600 K": [0.0013, 0.013, 0.12, 1.1], "900 K": [0.001, 0.0085, 0.084, 0.75]}, "third": {"300 K": [0.00052, 0.0052, 0.051, 0.4], "600 K": [0.00036, 0.0036, 0.035, 0.32], "900 K": [0.00042, 0.0031, 0.031, 0.29]}}, "undoped_seebeck_coefficient_microvolt_per_K": {"900 K": 573}, "undoped_seebeck_coefficient_with_scattering_by_density_of_states_microvolt_per_K": {"900 K": 711}, "undoped_seebeck_coefficient_by_axis_microvolt_per_K": {"best conducting": {"900 K": 740}, "second": {"900 K": -7}, "third": {"900 K": -139}}, "undoped_conductivity_over_relaxation_time_1e18_per_ohm_m_s": {"900 K": 0.0014}, "undoped_conductivity_over_relaxation_time_by_axis_1e18_per_ohm_m_s": {"best conducting": {"900 K": 0.0034}, "second": {"900 K": 0.00059}, "third": {"900 K": 0.00032}}, "undoped_carriers_of_each_sign_per_cm3": {"900 K": 3.6e+17}, "fermi_level_below_the_valence_band_top_eV": {"300 K": [-0.16, -0.1, -0.04, 0.03], "600 K": [-0.38, -0.26, -0.14, -0.01], "900 K": [-0.61, -0.44, -0.26, -0.07]}, "conductivity_mass_in_electron_masses": {"300 K": [4.2, 4.2, 4.2, 4.6], "600 K": [6.0, 6.0, 6.0, 6.6], "900 K": [8.5, 8.5, 8.5, 9.4]}, "seebeck_mass_in_electron_masses": {"300 K": [6.8, 6.8, 6.8, 6.2], "600 K": [4.6, 4.6, 4.5, 4.0], "900 K": [3.5, 3.5, 3.4, 3.1]}, "highest_power_factor_over_relaxation_time_1e10_W_per_m_K2_s": {"300 K": 14, "600 K": 14, "900 K": 12}, "doping_at_that_power_factor_per_cm3": {"300 K": 7e+20, "600 K": 8e+20, "900 K": 9e+20}, "seebeck_coefficient_at_that_power_factor_microvolt_per_K": {"300 K": 176, "600 K": 198, "900 K": 202}, "gap_of_these_bands_eV": 1.45}, "ground_state": {"method": "r²SCAN", "program": "dft", "energy_above_hull_meV_per_atom": 7, "magnetic_order": "none"}, "notes_on_the_results": {"notes": ["The undoped crystal's own electrons and holes change the coefficient by 10 μV/K or more up to 10¹⁸ per cm³ at 900 K, and the second set's often at heavier doping and lower temperature too. Those values hang on the gap, and on giving electrons and holes the same relaxation time. r²SCAN usually makes a gap too narrow. HSE06 gives these bands a gap of 2.98 eV.", "The bands have a gap of 1.45 eV, against a gap of 1.45 eV without spin–orbit coupling.", "Within 0.3 eV of their top, the valence bands have maxima at the zone-boundary point k = (0.5, 0, 0) (one valley) and at the zone-boundary point k = (0.5, 0, −0.5) (one valley, 0.22 eV lower). Here k is in the reciprocal axes of the conventional cell. Valleys with a barrier of under 15 meV between them count as one.", "The undoped values hang on the gap, and the coefficient above all on the assumption that electrons and holes have the same relaxation time. At 300 and 600 K the gap is too wide for the sums to give them.", "The values without an axis are for grains of all orientations side by side. In so low a symmetry the axes are the conductivity's principal ones, which are found anew at each doping and temperature. It can conduct under 5% as well along the third as it does at best, so the coefficient there is of little use, and a few carriers of the other sign can set it."]}, "run_times": {"this_property": ["r²SCAN+SOC single point with band energies, 2 runs (14 atoms, 48 k-points): 30 s (bands at 85 k-points) and 48 s (bands at 228 k-points) on 16 vCPUs (AMD EPYC).", "BoltzTraP2, band interpolation and Boltzmann transport (14 atoms, 12 bands, 277 irreducible k-points): 5 s on 4 vCPUs (AMD EPYC).", "BoltzTraP2, band interpolation and search for valleys (14 atoms, 12 bands, 277 irreducible k-points): 2 s on 4 vCPUs (AMD EPYC).", "Together these used 21 vCPU-minutes."]}}